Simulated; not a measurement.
{"series": "A free film of polar orthorhombic (Pca2₁) ZrO2 with (011) faces, 8 layers of cations thick, at its crystal's own lattice, with n × (O replaced by 2 F) on each face of the cell", "what_changes": "the number n", "about": "These values are gathered from the members' own records, and the series may have further members that aren't given here. A pair of members is compared in the methods that have both. The methods disagree on it if two put it in opposite orders, each by more than any stated margin, and it's otherwise too close to tell if one is within that margin. Signs are counted likewise. A percentage is null where the mean size is within the margin. Agreement between methods doesn't show that they're right.", "quantities": [{"quantity": "the film's energy over the compound's usual crystal, against free HF and H2O at 0 K, in meV per cation", "methods_and_checks": ["Single points, in VASP unless another code is named, on r²SCAN+rVV10 structures that the learned potential PET-MAD searched, at 0 K with static nuclei. One-shot HSE06 is HSE06's energy and levels on r²SCAN+rVV10's orbitals, without self-consistency. It hasn't been checked against measurements. A search with twice the effort, from another seed, found a lower form, by over 0.02 J/m², in 3 of 34 films with an ending or moved ions that keep their phase. The largest gain was 0.09 J/m², or 8% of their mean surface energy. The records give the forms so found, but a film with no such start may have missed as much."], "members": [{"member": "n = 1", "note": "A film that we count as having left this phase is 0.09 J/m² lower in r²SCAN+rVV10. Its faces have over 11 μC/cm² of uncancelled charge. The bare film that its change counts from is only metastable, 0.37 J/m² over one that has left the phase, in r²SCAN+rVV10.", "r²SCAN+rVV10": 241.3, "r²SCAN": 190.1, "PBEsol": 188.7, "LDA": 215.2, "one-shot HSE06": 180.5}, {"member": "n = 2", "note": "A film that we count as having left this phase is 0.04 J/m² lower in r²SCAN+rVV10. Its faces have over 11 μC/cm² of uncancelled charge. The bare film that its change counts from is only metastable, 0.37 J/m² over one that has left the phase, in r²SCAN+rVV10.", "r²SCAN+rVV10": -15.8, "r²SCAN": -59.7, "PBEsol": -32.9, "LDA": -36.5, "one-shot HSE06": -47.2}, {"member": "n = 3", "note": "A film that we count as having left this phase is 0.11 J/m² lower in r²SCAN+rVV10. Its faces have over 11 μC/cm² of uncancelled charge. Any faces with which it leaves its phase are passed over, so its faces needn't be those that it has at other thicknesses. It may be partway to the tetragonal (P4₂/nmc) phase, whose crystal, turned and evenly strained, fits its middle better than its own does: the atoms are a root-mean-square 0.32 Å off, against 0.35. It lies on another cut of the crystal than the one that breaks the fewest bonds, on which it ended higher or left its phase. Its cut leaves part of a rumpled layer on each face, so each of its layers here joins parts of two. Like films may lie on either cut, and a difference between them can be mainly due to that. The bare film that its change counts from lies on another cut of the crystal, so that change includes rearranging the film from one cut to the other. The bare film that its change counts from is only metastable, 0.37 J/m² over one that has left the phase, in r²SCAN+rVV10.", "r²SCAN+rVV10": -209.5, "r²SCAN": -248.3, "PBEsol": -186.5, "LDA": -225.4, "one-shot HSE06": -208.0}], "agreement": {"margin": 3.0, "all methods": {"on_each_member's_sign": {"agree": 3, "disagree": 0}, "on_each_pair's_order": {"agree": 3, "disagree": 0}}, "r²SCAN against r²SCAN+rVV10": {"on_each_member's_sign": {"agree": 3, "disagree": 0}, "on_each_pair's_order": {"agree": 3, "disagree": 0}, "mean_difference": -44.6, "mean_absolute_difference_as_percent_of_the_mean_size": 28.7, "mean_absolute_difference_in_changes_between_members_as_percent_of_their_mean_size": 2.8}, "PBEsol against r²SCAN+rVV10": {"on_each_member's_sign": {"agree": 3, "disagree": 0}, "on_each_pair's_order": {"agree": 3, "disagree": 0}, "mean_difference": -15.6, "mean_absolute_difference_as_percent_of_the_mean_size": 19.9, "mean_absolute_difference_in_changes_between_members_as_percent_of_their_mean_size": 16.8}, "LDA against r²SCAN+rVV10": {"on_each_member's_sign": {"agree": 3, "disagree": 0}, "on_each_pair's_order": {"agree": 3, "disagree": 0}, "mean_difference": -20.9, "mean_absolute_difference_as_percent_of_the_mean_size": 13.4, "mean_absolute_difference_in_changes_between_members_as_percent_of_their_mean_size": 2.3}, "one-shot HSE06 against r²SCAN+rVV10": {"on_each_member's_sign": {"agree": 3, "disagree": 0}, "on_each_pair's_order": {"agree": 3, "disagree": 0}, "mean_difference": -30.2, "mean_absolute_difference_as_percent_of_the_mean_size": 20.1, "mean_absolute_difference_in_changes_between_members_as_percent_of_their_mean_size": 13.8}}}, {"quantity": "the film's gap, in eV", "methods_and_checks": ["Single points, in VASP unless another code is named, on r²SCAN+rVV10 structures that the learned potential PET-MAD searched, at 0 K with static nuclei. One-shot HSE06 is HSE06's energy and levels on r²SCAN+rVV10's orbitals, without self-consistency. The crystals' ionisation energies in HSE06, one-shot or self-consistent, against 9 from photoemission on oxides and GaN: 7% off on average (our mark is 10%), and 3 are too large in size; the changes between them are 71% off (mark 50%), and 24 of 27 go the right way. This missed our marks. A search with twice the effort, from another seed, found a lower form, by over 0.02 J/m², in 3 of 34 films with an ending or moved ions that keep their phase. The largest gain was 0.09 J/m², or 8% of their mean surface energy. The records give the forms so found, but a film with no such start may have missed as much. One-shot gaps are wider than self-consistent ones by 10% in TiO2, 32% in CeO2, and within 5% of them in our other compounds that had both."], "members": [{"member": "n = 1", "note": "A film that we count as having left this phase is 0.09 J/m² lower in r²SCAN+rVV10. Its faces have over 11 μC/cm² of uncancelled charge. The bare film that its change counts from is only metastable, 0.37 J/m² over one that has left the phase, in r²SCAN+rVV10.", "r²SCAN+rVV10": 3.47, "one-shot HSE06": 4.7}, {"member": "n = 2", "note": "A film that we count as having left this phase is 0.04 J/m² lower in r²SCAN+rVV10. Its faces have over 11 μC/cm² of uncancelled charge. The bare film that its change counts from is only metastable, 0.37 J/m² over one that has left the phase, in r²SCAN+rVV10.", "r²SCAN+rVV10": 3.45, "one-shot HSE06": 4.7}, {"member": "n = 3", "note": "A film that we count as having left this phase is 0.11 J/m² lower in r²SCAN+rVV10. Its faces have over 11 μC/cm² of uncancelled charge. Any faces with which it leaves its phase are passed over, so its faces needn't be those that it has at other thicknesses. It may be partway to the tetragonal (P4₂/nmc) phase, whose crystal, turned and evenly strained, fits its middle better than its own does: the atoms are a root-mean-square 0.32 Å off, against 0.35. It lies on another cut of the crystal than the one that breaks the fewest bonds, on which it ended higher or left its phase. Its cut leaves part of a rumpled layer on each face, so each of its layers here joins parts of two. Like films may lie on either cut, and a difference between them can be mainly due to that. The bare film that its change counts from lies on another cut of the crystal, so that change includes rearranging the film from one cut to the other. The bare film that its change counts from is only metastable, 0.37 J/m² over one that has left the phase, in r²SCAN+rVV10.", "r²SCAN+rVV10": 4.37, "one-shot HSE06": 5.63}], "agreement": {"margin": 0.05, "one-shot HSE06 against r²SCAN+rVV10": {"on_each_member's_sign": {"agree": 3, "disagree": 0}, "on_each_pair's_order": {"agree": 2, "disagree": 0, "too_close_to_tell": 1}, "mean_difference": 1.25, "mean_absolute_difference_as_percent_of_the_mean_size": 33.1, "mean_absolute_difference_in_changes_between_members_as_percent_of_their_mean_size": 3.3}}}, {"quantity": "the energy of the change from the bare film, against free HF and H2O at 0 K, in eV for each (O replaced by 2 F)", "methods_and_checks": ["Single points, in VASP unless another code is named, on r²SCAN+rVV10 structures that the learned potential PET-MAD searched, at 0 K with static nuclei. One-shot HSE06 is HSE06's energy and levels on r²SCAN+rVV10's orbitals, without self-consistency. It hasn't been checked against measurements. A search with twice the effort, from another seed, found a lower form, by over 0.02 J/m², in 3 of 34 films with an ending or moved ions that keep their phase. The largest gain was 0.09 J/m², or 8% of their mean surface energy. The records give the forms so found, but a film with no such start may have missed as much."], "members": [{"member": "n = 1", "note": "A film that we count as having left this phase is 0.09 J/m² lower in r²SCAN+rVV10. Its faces have over 11 μC/cm² of uncancelled charge. The bare film that its change counts from is only metastable, 0.37 J/m² over one that has left the phase, in r²SCAN+rVV10.", "r²SCAN+rVV10": -2.922, "r²SCAN": -2.87, "PBEsol": -2.624, "LDA": -2.854, "one-shot HSE06": -2.756}, {"member": "n = 2", "note": "A film that we count as having left this phase is 0.04 J/m² lower in r²SCAN+rVV10. Its faces have over 11 μC/cm² of uncancelled charge. The bare film that its change counts from is only metastable, 0.37 J/m² over one that has left the phase, in r²SCAN+rVV10.", "r²SCAN+rVV10": -2.49, "r²SCAN": -2.434, "PBEsol": -2.198, "LDA": -2.434, "one-shot HSE06": -2.289}, {"member": "n = 3", "note": "A film that we count as having left this phase is 0.11 J/m² lower in r²SCAN+rVV10. Its faces have over 11 μC/cm² of uncancelled charge. Any faces with which it leaves its phase are passed over, so its faces needn't be those that it has at other thicknesses. It may be partway to the tetragonal (P4₂/nmc) phase, whose crystal, turned and evenly strained, fits its middle better than its own does: the atoms are a root-mean-square 0.32 Å off, against 0.35. It lies on another cut of the crystal than the one that breaks the fewest bonds, on which it ended higher or left its phase. Its cut leaves part of a rumpled layer on each face, so each of its layers here joins parts of two. Like films may lie on either cut, and a difference between them can be mainly due to that. The bare film that its change counts from lies on another cut of the crystal, so that change includes rearranging the film from one cut to the other. The bare film that its change counts from is only metastable, 0.37 J/m² over one that has left the phase, in r²SCAN+rVV10.", "r²SCAN+rVV10": -2.176, "r²SCAN": -2.126, "PBEsol": -1.875, "LDA": -2.126, "one-shot HSE06": -1.955}], "agreement": {"margin": 0.03, "all methods": {"on_each_member's_sign": {"agree": 3, "disagree": 0}, "on_each_pair's_order": {"agree": 3, "disagree": 0}}, "r²SCAN against r²SCAN+rVV10": {"on_each_member's_sign": {"agree": 3, "disagree": 0}, "on_each_pair's_order": {"agree": 3, "disagree": 0}, "mean_difference": 0.0527, "mean_absolute_difference_as_percent_of_the_mean_size": 2.1, "mean_absolute_difference_in_changes_between_members_as_percent_of_their_mean_size": 0.8}, "PBEsol against r²SCAN+rVV10": {"on_each_member's_sign": {"agree": 3, "disagree": 0}, "on_each_pair's_order": {"agree": 3, "disagree": 0}, "mean_difference": 0.297, "mean_absolute_difference_as_percent_of_the_mean_size": 11.7, "mean_absolute_difference_in_changes_between_members_as_percent_of_their_mean_size": 1.2}, "LDA against r²SCAN+rVV10": {"on_each_member's_sign": {"agree": 3, "disagree": 0}, "on_each_pair's_order": {"agree": 3, "disagree": 0}, "mean_difference": 0.058, "mean_absolute_difference_as_percent_of_the_mean_size": 2.3, "mean_absolute_difference_in_changes_between_members_as_percent_of_their_mean_size": 2.4}, "one-shot HSE06 against r²SCAN+rVV10": {"on_each_member's_sign": {"agree": 3, "disagree": 0}, "on_each_pair's_order": {"agree": 3, "disagree": 0}, "mean_difference": 0.196, "mean_absolute_difference_as_percent_of_the_mean_size": 7.7, "mean_absolute_difference_in_changes_between_members_as_percent_of_their_mean_size": 7.4}}}, {"quantity": "the vacuum's level beside the polarisation's negative face, over that beside its positive one, in eV", "methods_and_checks": ["Single points, in VASP unless another code is named, on r²SCAN+rVV10 structures that the learned potential PET-MAD searched, at 0 K with static nuclei. One-shot HSE06 is HSE06's energy and levels on r²SCAN+rVV10's orbitals, without self-consistency. It hasn't been checked against measurements. A search with twice the effort, from another seed, found a lower form, by over 0.02 J/m², in 3 of 34 films with an ending or moved ions that keep their phase. The largest gain was 0.09 J/m², or 8% of their mean surface energy. The records give the forms so found, but a film with no such start may have missed as much."], "members": [{"member": "n = 1", "note": "A film that we count as having left this phase is 0.09 J/m² lower in r²SCAN+rVV10. Its faces have over 11 μC/cm² of uncancelled charge. The bare film that its change counts from is only metastable, 0.37 J/m² over one that has left the phase, in r²SCAN+rVV10.", "r²SCAN+rVV10": 1.4, "r²SCAN": 1.4, "PBEsol": 1.26, "LDA": 1.27}, {"member": "n = 2", "note": "A film that we count as having left this phase is 0.04 J/m² lower in r²SCAN+rVV10. Its faces have over 11 μC/cm² of uncancelled charge. The bare film that its change counts from is only metastable, 0.37 J/m² over one that has left the phase, in r²SCAN+rVV10.", "r²SCAN+rVV10": 1.45, "r²SCAN": 1.45, "PBEsol": 1.3, "LDA": 1.32}, {"member": "n = 3", "note": "A film that we count as having left this phase is 0.11 J/m² lower in r²SCAN+rVV10. Its faces have over 11 μC/cm² of uncancelled charge. Any faces with which it leaves its phase are passed over, so its faces needn't be those that it has at other thicknesses. It may be partway to the tetragonal (P4₂/nmc) phase, whose crystal, turned and evenly strained, fits its middle better than its own does: the atoms are a root-mean-square 0.32 Å off, against 0.35. It lies on another cut of the crystal than the one that breaks the fewest bonds, on which it ended higher or left its phase. Its cut leaves part of a rumpled layer on each face, so each of its layers here joins parts of two. Like films may lie on either cut, and a difference between them can be mainly due to that. The bare film that its change counts from lies on another cut of the crystal, so that change includes rearranging the film from one cut to the other. The bare film that its change counts from is only metastable, 0.37 J/m² over one that has left the phase, in r²SCAN+rVV10.", "r²SCAN+rVV10": -0.39, "r²SCAN": -0.39, "PBEsol": -0.36, "LDA": -0.36}], "agreement": {"margin": 0.05, "all methods": {"on_each_member's_sign": {"agree": 3, "disagree": 0}, "on_each_pair's_order": {"agree": 2, "disagree": 0, "too_close_to_tell": 1}}, "r²SCAN against r²SCAN+rVV10": {"on_each_member's_sign": {"agree": 3, "disagree": 0}, "on_each_pair's_order": {"agree": 2, "disagree": 0, "too_close_to_tell": 1}, "mean_difference": 0.0, "mean_absolute_difference_as_percent_of_the_mean_size": 0.0, "mean_absolute_difference_in_changes_between_members_as_percent_of_their_mean_size": 0.0}, "PBEsol against r²SCAN+rVV10": {"on_each_member's_sign": {"agree": 3, "disagree": 0}, "on_each_pair's_order": {"agree": 2, "disagree": 0, "too_close_to_tell": 1}, "mean_difference": -0.0867, "mean_absolute_difference_as_percent_of_the_mean_size": 9.9, "mean_absolute_difference_in_changes_between_members_as_percent_of_their_mean_size": 9.8}, "LDA against r²SCAN+rVV10": {"on_each_member's_sign": {"agree": 3, "disagree": 0}, "on_each_pair's_order": {"agree": 2, "disagree": 0, "too_close_to_tell": 1}, "mean_difference": -0.0767, "mean_absolute_difference_as_percent_of_the_mean_size": 9.0, "mean_absolute_difference_in_changes_between_members_as_percent_of_their_mean_size": 8.7}}}, {"quantity": "the polar shift in the film's middle, as a percentage of the crystal's", "methods_and_checks": ["Single points, in VASP unless another code is named, on r²SCAN+rVV10 structures that the learned potential PET-MAD searched, at 0 K with static nuclei. One-shot HSE06 is HSE06's energy and levels on r²SCAN+rVV10's orbitals, without self-consistency. It hasn't been checked against measurements. A search with twice the effort, from another seed, found a lower form, by over 0.02 J/m², in 3 of 34 films with an ending or moved ions that keep their phase. The largest gain was 0.09 J/m², or 8% of their mean surface energy. The records give the forms so found, but a film with no such start may have missed as much."], "members": [{"member": "n = 1", "note": "A film that we count as having left this phase is 0.09 J/m² lower in r²SCAN+rVV10. Its faces have over 11 μC/cm² of uncancelled charge. The bare film that its change counts from is only metastable, 0.37 J/m² over one that has left the phase, in r²SCAN+rVV10.", "r²SCAN+rVV10": 63.0}, {"member": "n = 2", "note": "A film that we count as having left this phase is 0.04 J/m² lower in r²SCAN+rVV10. Its faces have over 11 μC/cm² of uncancelled charge. The bare film that its change counts from is only metastable, 0.37 J/m² over one that has left the phase, in r²SCAN+rVV10.", "r²SCAN+rVV10": 60.0}, {"member": "n = 3", "note": "A film that we count as having left this phase is 0.11 J/m² lower in r²SCAN+rVV10. Its faces have over 11 μC/cm² of uncancelled charge. Any faces with which it leaves its phase are passed over, so its faces needn't be those that it has at other thicknesses. It may be partway to the tetragonal (P4₂/nmc) phase, whose crystal, turned and evenly strained, fits its middle better than its own does: the atoms are a root-mean-square 0.32 Å off, against 0.35. It lies on another cut of the crystal than the one that breaks the fewest bonds, on which it ended higher or left its phase. Its cut leaves part of a rumpled layer on each face, so each of its layers here joins parts of two. Like films may lie on either cut, and a difference between them can be mainly due to that. The bare film that its change counts from lies on another cut of the crystal, so that change includes rearranging the film from one cut to the other. The bare film that its change counts from is only metastable, 0.37 J/m² over one that has left the phase, in r²SCAN+rVV10.", "r²SCAN+rVV10": 43.0}]}]}